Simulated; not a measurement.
{"formula": "LiHfPdIn", "space_group": "F-43m", "property": "band gap", "method": {"name": "HSE06, without phonons or spin–orbit coupling, but for the values that name the coupling", "program": "dft", "known_error": "In our tests on nine compounds of Pd, Pt or Ir without moments, none an oxide, fluoride or chloride, HSE06 missed the measured gap by 0.3 eV on average, either way."}, "notes": ["HSE06's band edges were sought on its k-mesh, at points where the ground state's bands lie at or near their edges, and where its own levels pointed to a narrower gap. So a place that symmetry doesn't fix is usually taken from those bands, and is only rough.", "The change that spin–orbit coupling makes to the gap is from HSE06 made self-consistent with it.", "Coordinates of k are in the reciprocal axes of the conventional cell."], "values": {"band_gap_eV": 0.78, "gap_type": "indirect", "valence_top_at": "near k = (0.29, 0.29, 0)", "conduction_bottom_at": "X", "least_direct_gap_eV": 1.6, "least_direct_gap_at": "near k = (0.32, 0.32, 0)", "band_gap_with_spin_orbit_eV": 0.73, "least_direct_gap_with_spin_orbit_eV": 1.54}, "structure": {"cell": {"a": 6.471}, "sites": [["Li", "4a", 0, 0, 0], ["Hf", "4c", 0.25, 0.25, 0.25], ["Pd", "4b", 0.5, 0.5, 0.5], ["In", "4d", 0.75, 0.75, 0.75]], "relaxed_in": "r²SCAN", "starting_structure": "a calculated one from the Open Quantum Materials Database"}, "ground_state": {"method": "r²SCAN", "program": "dft", "energy_above_hull_meV_per_atom": 0, "band_gap_eV": 0.65, "band_gap_with_spin_orbit_eV": 0.6, "magnetic_order": "none"}, "run_times": {"this_property": ["HSE06 single point with band energies, 2 runs (4 atoms, bands at 2 k-points): 8 s (4×4×4 k-mesh) and 12 s (6×6×6 k-mesh) on 16 vCPUs (Intel Xeon).", "HSE06+SOC single point with band energies (4 atoms, 4×4×4 k-mesh, bands at 2 k-points): 48 s on 16 vCPUs (Intel Xeon).", "Together these used 18 vCPU-minutes."]}}